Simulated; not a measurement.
{"formula": "MnW(PO4)2", "space_group": "P2_1/m", "property": "magnetic ground state among collinear orders", "method": {"name": "r²SCAN+U (U = 1.7 eV on Mn and 3 eV on W)", "program": "dft", "known_error": "On oxides and halides with a U in our tests, it told rightly whether a magnet has a net moment or is an antiferromagnet in 158 of 184, missed measured ordered moments by 0.3 μB on average, and gave an order to 10 of 11 that really have none. Its competing phases and elements may have used any of our builds. Put on one zero, their energies agreed within 0.13 meV per atom in nine of ten, but about one magnetic run in fifty ended in another state."}, "notes": ["The moments are spins alone, and a site's is that within a sphere whose radius is about 0.4 of its atom's shortest bond. That holds only a third to three quarters of a 4d or 5d ion's spin.", "A label such as O1 counts that element's sites, in the structure's order.", "The values with spin–orbit coupling rest on a further run, with no atom moved and the spins started along c. All the others leave it out.", "The gap in r²SCAN+U may be too narrow, but a U on Mo or W can also open a gap in a crystal that is really a metal.", "The magnetic orders were compared without spin–orbit coupling, which is strong on W, and can change which is lowest."], "caution": "Some of these results are doubtful; see the notes after them.", "values": {"magnetic_order": "antiferromagnetic", "kind_of_order_is_decided_in_this_method": true, "net_moment_μB_per_formula_unit": 0.0, "site_moments_μB": {"Mn": [4.14, -4.14], "W": [0.96, -0.96], "O1": [0.03, -0.03]}, "with_spin_orbit": {"sizes_of_spin_moments_μB": {"Mn": 4.14, "W": 0.94}}, "without_it_on_the_same_k_points": {"sizes_of_spin_moments_μB": {"Mn": 4.14, "W": 0.96}}, "list_of_orders": [{"order": "the ground state's order (spins opposed in all of the Mn–W pairs at 3.89 Å, none at 5.20 Å and all of the Mn–Mn pairs at 5.40 Å)", "energy_meV_per_magnetic_atom": -13.4}, {"order": "spins opposed in all of the Mn–W pairs at 3.89 Å, none at 5.20 Å and none of the Mn–Mn pairs at 5.40 Å", "energy_meV_per_magnetic_atom": -13.2}, {"order": "spins opposed in all of the Mn–W pairs at 3.89 Å, all at 5.20 Å and all of the Mn–Mn pairs at 5.40 Å", "energy_meV_per_magnetic_atom": -11.2}, {"order": "Mn opposed to W (spins opposed in all of the Mn–W pairs at 3.89 Å, all at 5.20 Å and none of the Mn–Mn pairs at 5.40 Å)", "energy_meV_per_magnetic_atom": -11.1}, {"order": "parallel spins", "energy_meV_per_magnetic_atom": 0}]}, "structure": {"cell": {"a": 4.919, "b": 5.934, "c": 10.066, "beta": 92.6}, "sites": [["Mn", "2e", 0.0707, 0.25, 0.2234], ["W", "2e", 0.4265, 0.25, 0.7168], ["P", "2e", 0.6079, 0.25, 0.4169], ["P", "2e", 0.8658, 0.25, 0.9046], ["O", "2e", 0.1616, 0.25, 0.8685], ["O", "2e", 0.3043, 0.25, 0.3978], ["O", "2e", 0.6996, 0.25, 0.5631], ["O", "2e", 0.8369, 0.25, 0.0514], ["O", "4f", 0.2953, 0.5531, 0.1695], ["O", "4f", 0.2607, 0.5449, 0.6578]], "relaxed_in": "r²SCAN+U (U = 1.7 eV on Mn and 3 eV on W)", "starting_structure": "a calculated one from the Materials Project"}, "ground_state": {"method": "r²SCAN+U", "program": "dft", "energy_above_hull_meV_per_atom": 56}, "notes_on_the_results": {"notes": ["By their coarse meshes of k-points, the list's energies can be several meV off.", "The lowest calculated mixture of competing phases rests on the fitted energy of W, with which that metal's compounds are usually off by 0.1 eV for each of its atoms, and seldom by over 0.3. Alloys and other metal-rich compounds of W are left out in r²SCAN+U, and one of them might lower the mixture.", "Spins are opposed in all of the Mn–W pairs at 3.89 Å and in all at 3.91 Å. The spins form alternating (010) layers, 3.0 Å apart.", "This is the lowest state found from 15 collinear starts. The list's distances and energies, per Mn or W atom, are from rougher runs with fewer k-points, on the structure relaxed from parallel spins. With the two compared states relaxed and with the full k-points, this state lies 13.7 meV per Mn or W atom below parallel spins. The list leaves out further states, from −8.3 up.", "The electrons with a U may settle in several states, and this is the lowest that a search found in this cell."]}}